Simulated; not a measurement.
{"material": "amorphous SiO₂/largely crystalline HfO₂ with an oxide layer of 75% Ca and 25% Na", "family": "dipole layers between amorphous silica and largely crystalline hafnia", "design": {"dopant": "Ca", "codopant": "Na", "share": 25}, "added_cations_1e14_per_cm2": {"Ca": 5.44, "Na": 1.81}, "method": "Learned potentials made this structure. NEP89 quenched the two films, and PET-MAD relaxed them, and then, with every mass set to 25 u, melted the middle of the stack at 5000 K, held it at 3200 K for 4.5 ps, cooled it to 1400 K in 9 ps and then to 100 K, and relaxed it. r²SCAN at 500 eV (PAW, Γ point, dipole correction) then relaxed it for up to 12 steps, towards 0.12 eV/Å. Atoms tagged 0 stayed where the potentials put them, and those tagged 2 moved as one body. The undoped stacks' and crystalline oxides' values were calculated beforehand in the DFT code, with the same PAW files. A threshold shift is the vacuum step of a blank, which is the same stack with a layer of HfO₂, less this stack's.", "check_against_measurements": "This method missed its check: for six elements, differences between mean shifts were 0.32 V off, where 0.25 was allowed and predicting no change gives 0.44. That supports a large change's direction, and not its size. The other quantities are unchecked. No measured shift was compared for Ca. No measured shift was compared for Na.", "limits": "There is no silicon channel, gate metal or fixed charge, and the layer was put at the interface by hand. The potentials have no explicit long-range electrostatics. PET-MAD's energies favour large dipoles more than r²SCAN's do, so it probably exaggerates differences between layers. The slab's free faces can set its gap. The melt's height is fixed by an assumed volume for each oxide, which the added thickness mostly repeats.", "note": "This is one small glass. Its step scatters from glass to glass by 0.6 to 1.2 V, depending on the layer, so only the mean of many is a prediction. A state's shares are as the DFT code divides it among the atoms, and another division would give other shares.", "zero_of_the_shifts": "The blank only adds HfO₂ to HfO₂, which should shift nothing, yet its vacuum step lies 0.26 ± 0.05 V from that of the stack with no layer, for an unknown cause. So the zero of these shifts is unsure by about that much, and those from the blank were mostly more negative than the measured ones.", "threshold_shift_of_all_cells_V": {"mean": -1.138, "standard_error": 0.086, "cells": 128, "mean_from_the_stack_with_no_layer": -0.874}, "r2SCAN": {"vacuum_step_hafnia_less_silica_eV": -0.017, "slab_gap_eV": 3.695, "highest_filled_state_shares": {"Si": 0.0, "O": 0.94, "Hf": 0.06, "Ca": 0.0, "Na": 0.0}, "lowest_empty_state_shares": {"Si": 0.07, "O": 0.62, "Hf": 0.16, "Ca": 0.13, "Na": 0.02}, "threshold_shift_V": -1.456, "largest_force_left_eV_per_angstrom": 0.824, "dopants": {"Ca": {"effective_coordination_number": 5.1, "oxygen_bond_angstrom": 2.369, "share_of_its_oxygens_on_Si": 0.41, "share_of_its_oxygens_on_Hf": 0.67}, "Na": {"effective_coordination_number": 4.75, "oxygen_bond_angstrom": 2.331, "share_of_its_oxygens_on_Si": 0.82, "share_of_its_oxygens_on_Hf": 0.27}}, "Si_O_Si_bridges": 44, "oxygens_on_one_Si": 8, "O_O_bonds": 0}, "structure_from_the_learned_potentials": {"cell_angstrom": [10.5, 10.5, 28.0], "elements": "Si Si O O O O O Si O O Si O O O Si O O O Si O O Si Si O O O O Si O O O O Si O Si O Si O Si O O O O O Si O Si Si Si O O Si Si O O O O O O Si O O O O O Si O Si Si O Si O O O O Hf O Hf Hf Hf O O O O O O Hf Hf Hf O O O Hf Hf Hf O O O O O Hf O O O O Hf Hf O O Hf O Hf O O O Hf Hf O O O Hf Hf O O Hf O Hf Hf O Hf O Hf O O O O O O O O O O O O Ca Ca O O Na Ca O Ca Ca O O O Ca O Na", "tags": "000111010100000011001001000110110001111011011111100000000101101100010110222122122112112112122112112122221111222212121212121111222122111111112222111111111111111", "positions_angstrom": [[7.484, 8.54, 6.096], [7.099, 0.85, 6.085], [1.597, 6.34, 5.754], [6.29, 0.308, 12.286], [4.27, 6.326, 11.186], [8.632, 0.161, 11.191], [4.735, 9.194, 8.763], [2.464, 0.185, 10.882], [6.748, 2.186, 5.218], [0.91, 0.774, 10.705], [2.865, 2.581, 6.221], [6.34, 3.605, 7.329], [8.898, 7.745, 6.143], [1.711, 3.65, 5.784], [1.023, 4.974, 6.395], [5.766, 0.5, 6.984], [5.517, 4.173, 12.106], [7.992, 4.671, 11.747], [5.43, 6.338, 5.86], [4.28, 2.982, 5.581], [7.087, 2.378, 10.817], [6.027, 9.98, 8.235], [9.657, 0.68, 7.915], [10.005, 3.026, 11.361], [5.428, 6.012, 7.475], [2.886, 7.628, 7.711], [1.308, 4.886, 7.997], [4.035, 4.779, 11.533], [1.285, 6.569, 10.335], [9.919, 5.189, 6.204], [6.589, 0.223, 9.546], [10.118, 5.842, 12.175], [6.574, 5.019, 8.111], [10.076, 2.051, 8.709], [5.82, 3.424, 5.788], [1.59, 3.145, 9.92], [7.11, 0.756, 10.998], [5.56, 8.391, 13.003], [0.494, 7.16, 11.665], [6.456, 7.503, 5.43], [3.412, 1.268, 10.109], [9.82, 4.971, 9.734], [7.07, 8.876, 7.644], [2.993, 4.44, 12.683], [6.713, 3.914, 11.07], [6.518, 4.797, 9.693], [9.532, 4.592, 11.274], [6.138, 9.789, 13.618], [8.958, 9.228, 10.372], [3.097, 2.569, 7.82], [2.08, 8.963, 5.624], [1.762, 10.338, 6.455], [2.645, 7.499, 6.106], [8.332, 1.097, 7.104], [2.472, 10.2, 7.899], [7.482, 9.965, 5.284], [10.321, 6.966, 8.154], [2.628, 9.146, 10.172], [4.007, 6.961, 5.417], [0.537, 5.834, 9.08], [5.305, 0.081, 14.687], [2.395, 1.121, 5.7], [9.434, 9.89, 8.925], [3.971, 3.897, 10.089], [0.201, 0.15, 6.784], [9.241, 6.435, 7.033], [7.943, 5.784, 7.724], [0.319, 2.215, 10.175], [3.154, 8.936, 8.632], [7.802, 8.162, 10.57], [3.076, 2.735, 9.439], [5.884, 4.93, 5.132], [5.584, 4.223, 20.852], [5.587, 7.723, 20.845], [8.112, 0.73, 21.046], [0.064, 7.548, 18.761], [8.109, 7.728, 21.043], [4.328, 0.723, 22.429], [2.614, 9.483, 17.477], [9.578, 4.225, 22.441], [2.858, 7.72, 21.036], [2.24, 6.21, 15.326], [10.191, 9.698, 15.071], [0.337, 0.736, 20.848], [3.904, 7.99, 17.957], [9.482, 2.691, 18.631], [4.329, 4.221, 22.434], [8.478, 9.11, 16.099], [0.991, 7.854, 15.09], [5.618, 2.475, 22.809], [1.587, 5.96, 19.156], [0.334, 4.223, 20.858], [9.578, 7.726, 22.43], [8.049, 5.964, 16.42], [0.354, 4.147, 18.748], [3.178, 2.469, 22.864], [1.413, 9.341, 19.139], [3.494, 2.9, 15.632], [0.37, 9.478, 22.792], [6.869, 2.62, 19.073], [1.746, 9.474, 21.325], [0.336, 7.722, 20.847], [2.862, 0.726, 21.038], [3.179, 9.471, 22.85], [7.116, 5.736, 14.74], [8.039, 2.464, 17.381], [5.852, 7.831, 18.651], [6.795, 9.354, 19.215], [8.428, 5.981, 22.862], [9.581, 0.727, 22.432], [5.589, 0.733, 20.85], [1.742, 2.473, 21.338], [8.462, 0.591, 16.698], [5.617, 9.474, 22.796], [9.386, 2.972, 15.918], [6.994, 5.976, 21.334], [10.38, 1.239, 15.589], [8.109, 4.226, 21.055], [7.108, 7.646, 16.913], [3.179, 5.976, 22.86], [2.842, 2.346, 17.511], [6.996, 9.478, 21.333], [9.585, 5.799, 18.093], [4.598, 5.432, 17.247], [2.713, 6.023, 17.294], [2.375, 9.239, 15.439], [4.327, 7.72, 22.424], [1.742, 5.97, 21.337], [8.431, 9.477, 22.861], [5.709, 4.229, 18.716], [0.368, 5.978, 22.808], [6.994, 2.477, 21.34], [4.104, 3.196, 18.663], [9.467, 7.227, 15.532], [1.65, 4.238, 17.155], [7.59, 9.255, 14.238], [1.292, 7.657, 17.159], [3.715, 0.552, 17.441], [9.407, 8.881, 17.949], [1.302, 7.61, 12.991], [8.43, 2.476, 22.868], [5.618, 5.975, 22.801], [0.37, 2.473, 22.811], [2.858, 4.222, 21.052], [7.413, 7.119, 12.977], [5.242, 4.439, 15.213], [6.962, 4.162, 16.936], [1.044, 1.778, 14.172], [5.858, 7.314, 9.906], [3.519, 8.069, 12.346], [6.656, 6.032, 19.187], [3.261, 0.775, 14.526], [1.809, 3.973, 14.483], [1.134, 0.919, 17.047], [1.564, 2.576, 19.21], [10.237, 8.535, 11.204], [10.161, 0.444, 18.823], [2.76, 10.36, 12.399], [0.173, 10.447, 12.752]]}, "structure_after_r2SCAN": {"cell_angstrom": [10.5, 10.5, 28.0], "elements": "Si Si O O O O O Si O O Si O O O Si O O O Si O O Si Si O O O O Si O O O O Si O Si O Si O Si O O O O O Si O Si Si Si O O Si Si O O O O O O Si O O O O O Si O Si Si O Si O O O O Hf O Hf Hf Hf O O O O O O Hf Hf Hf O O O Hf Hf Hf O O O O O Hf O O O O Hf Hf O O Hf O Hf O O O Hf Hf O O O Hf Hf O O Hf O Hf Hf O Hf O Hf O O O O O O O O O O O O Ca Ca O O Na Ca O Ca Ca O O O Ca O Na", "tags": "000111010100000011001001000110110001111011011111100000000101101100010110222122122112112112122112112122221111222212121212121111222122111111112222111111111111111", "positions_angstrom": [[7.484, 8.54, 6.096], [7.099, 0.85, 6.085], [1.597, 6.34, 5.754], [6.266, 0.363, 12.24], [4.021, 6.291, 11.486], [8.615, 0.072, 11.15], [4.735, 9.194, 8.763], [2.472, 0.141, 10.824], [6.748, 2.186, 5.218], [0.923, 0.755, 10.642], [2.865, 2.581, 6.221], [6.34, 3.605, 7.329], [8.898, 7.745, 6.143], [1.711, 3.65, 5.784], [1.023, 4.974, 6.395], [5.766, 0.5, 6.984], [5.534, 4.142, 12.091], [8.015, 4.689, 11.722], [5.43, 6.338, 5.86], [4.28, 2.982, 5.581], [7.162, 2.389, 10.809], [6.027, 9.98, 8.235], [9.657, 0.68, 7.915], [10.018, 3.02, 11.34], [5.428, 6.012, 7.475], [2.886, 7.628, 7.711], [1.308, 4.886, 7.997], [3.987, 4.699, 11.576], [1.347, 6.51, 10.253], [9.919, 5.189, 6.204], [6.59, 0.248, 9.524], [10.162, 5.852, 12.097], [6.574, 5.019, 8.111], [10.076, 2.051, 8.709], [5.82, 3.424, 5.788], [1.607, 3.144, 9.915], [7.139, 0.767, 10.961], [5.842, 8.198, 12.344], [0.575, 7.152, 11.533], [6.456, 7.503, 5.43], [3.429, 1.255, 10.093], [9.811, 4.949, 9.692], [7.07, 8.876, 7.644], [3.033, 4.055, 12.686], [6.733, 3.917, 11.054], [6.505, 4.783, 9.688], [9.548, 4.581, 11.233], [6.124, 9.522, 13.226], [8.975, 9.169, 10.28], [3.097, 2.569, 7.82], [2.08, 8.963, 5.624], [1.762, 10.338, 6.455], [2.645, 7.499, 6.106], [8.332, 1.097, 7.104], [2.472, 10.2, 7.899], [7.482, 9.965, 5.284], [10.321, 6.966, 8.154], [2.58, 9.124, 10.127], [4.007, 6.961, 5.417], [0.527, 5.816, 9.05], [4.878, -0.752, 14.207], [2.395, 1.121, 5.7], [9.452, 9.879, 8.875], [3.987, 3.905, 10.071], [0.201, 0.15, 6.784], [9.241, 6.435, 7.033], [7.943, 5.784, 7.724], [0.342, 2.205, 10.162], [3.154, 8.936, 8.632], [7.879, 8.047, 10.376], [3.094, 2.728, 9.439], [5.884, 4.93, 5.132], [5.53, 4.158, 20.478], [5.532, 7.658, 20.472], [8.058, 0.665, 20.672], [-0.005, 7.46, 18.436], [8.055, 7.663, 20.669], [4.274, 0.658, 22.056], [2.548, 9.404, 17.124], [9.523, 4.16, 22.068], [2.804, 7.655, 20.663], [2.243, 6.169, 15.006], [10.114, 9.581, 14.808], [0.283, 0.671, 20.474], [3.821, 7.895, 17.588], [9.42, 2.64, 18.246], [4.275, 4.156, 22.061], [8.376, 9.045, 15.843], [0.844, 7.765, 14.852], [5.564, 2.41, 22.435], [1.528, 5.888, 18.798], [0.279, 4.158, 20.484], [9.524, 7.661, 22.056], [7.903, 5.897, 16.142], [0.294, 4.079, 18.384], [3.124, 2.404, 22.49], [1.358, 9.276, 18.78], [3.465, 2.811, 15.36], [0.315, 9.413, 22.418], [6.822, 2.564, 18.702], [1.692, 9.409, 20.951], [0.282, 7.657, 20.474], [2.808, 0.661, 20.665], [3.125, 9.406, 22.476], [6.996, 5.713, 14.452], [7.967, 2.407, 17.013], [5.769, 7.766, 18.307], [6.722, 9.288, 18.826], [8.374, 5.916, 22.489], [9.527, 0.662, 22.059], [5.534, 0.668, 20.476], [1.688, 2.408, 20.964], [8.34, 0.521, 16.344], [5.563, 9.409, 22.423], [9.351, 2.89, 15.564], [6.94, 5.911, 20.961], [10.306, 1.139, 15.272], [8.055, 4.162, 20.681], [7.0, 7.615, 16.579], [3.125, 5.911, 22.487], [2.804, 2.257, 17.209], [6.942, 9.413, 20.96], [9.523, 5.736, 17.733], [4.556, 5.358, 16.888], [2.686, 5.968, 16.966], [2.274, 9.135, 15.103], [4.272, 7.656, 22.051], [1.687, 5.906, 20.963], [8.376, 9.412, 22.487], [5.649, 4.154, 18.348], [0.314, 5.913, 22.435], [6.94, 2.412, 20.966], [4.048, 3.117, 18.361], [9.332, 7.111, 15.173], [1.605, 4.167, 16.798], [7.546, 9.19, 13.981], [1.221, 7.564, 16.844], [3.678, 0.46, 17.013], [9.366, 8.821, 17.626], [1.354, 7.623, 12.84], [8.376, 2.411, 22.495], [5.563, 5.91, 22.428], [0.316, 2.408, 22.438], [2.804, 4.157, 20.678], [7.748, 7.031, 12.797], [5.106, 4.386, 14.759], [6.878, 4.067, 16.552], [0.996, 1.657, 13.895], [5.651, 7.486, 10.379], [3.648, 8.133, 12.984], [6.62, 5.963, 18.783], [3.219, 0.727, 14.334], [1.658, 3.858, 14.344], [1.085, 0.838, 16.709], [1.485, 2.501, 18.841], [10.272, 8.501, 11.096], [10.102, 0.401, 18.484], [2.743, 10.302, 12.333], [0.275, 10.281, 12.606]]}, "run_times": ["melt and quench of 2 cells with the learned potential PET-MAD, 64 runs (159 atoms): 2,047 to 5,089 s each on 4 vCPUs (AMD EPYC, Intel Xeon).", "r²SCAN relaxation, 128 runs (159 atoms): 94 to 1,174 s each on 16 vCPUs (AMD EPYC, Intel Xeon).", "HSE06 single point, 4 runs (159 atoms): 416 to 817 s each on 16 vCPUs (AMD EPYC, Intel Xeon)."]}